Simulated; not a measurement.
{"formula": "C4H10N12O2", "space_group": "Cc", "property": "Bader charges", "method": {"name": "r²SCAN+rVV10, with Bader's analysis of the density", "program": "our DFT code", "known_error": "In our tests on over 100 crystals, our DFT code's and VASP's mean charges of an element differed by 0.01 e in the median, and by about 0.3 e at most, in perchlorates, where our DFT code's match a calculation with all the electrons."}, "notes": ["Sites are numbered by element in the order of the structure's list, and are given only where an element's atoms differ by 0.05 e or more.", "A Bader charge is not an oxidation state: in a salt it's usually smaller, and in an alloy it also counts how the atoms share the space.", "Our own script averages the atoms' charges, and gives any maximum of the density on a bond between two like atoms of a non-metal or metalloid to those atoms.", "The remaining notes are on the crystal's structure and ground state.", "In a crystal of molecules, the gap in r²SCAN+rVV10 was typically 35 to 45% narrower than by G₀W₀ in our tests."], "values": {"mean_charges_e": {"C": 1.16, "H": 0.47, "O": -0.51, "N": -0.69}, "charges_of_unlike_sites_e": {"C1": 1.0, "C2": 1.81, "C3": 0.63, "C4": 1.21, "H1": 0.47, "H2": 0.41, "H3": 0.5, "H4": 0.4, "H5": 0.5, "H6": 0.52, "H7": 0.42, "H8": 0.44, "H9": 0.5, "H10": 0.49, "O1": -0.66, "O2": -0.36, "N1": -0.62, "N2": -0.94, "N3": -0.16, "N4": -0.13, "N5": -0.52, "N6": -1.34, "N7": -0.92, "N8": -0.71, "N9": -0.72, "N10": -0.22, "N11": -0.68, "N12": -1.33}, "mean_basin_volumes_Å3": {"C": 6.4, "H": 3.0, "O": 13.6, "N": 13.8}}, "structure": {"cell": {"a": 4.586, "b": 17.277, "c": 12.688, "beta": 93}, "sites": [["C", "4a", 0, 0.0234, 0], ["C", "4a", 0.1039, 0.271, 0.7252], ["C", "4a", 0.2018, 0.0808, 0.9679], ["C", "4a", 0.3464, 0.084, 0.8696], ["H", "4a", 0.0361, 0.1589, 0.7006], ["H", "4a", 0.0797, 0.3057, 0.1007], ["H", "4a", 0.1276, 0.3863, 0.7534], ["H", "4a", 0.1417, 0.1385, 0.3189], ["H", "4a", 0.1516, -0.0036, 0.7816], ["H", "4a", 0.3031, 0.2994, 0.2909], ["H", "4a", 0.3093, 0.2238, 0.5195], ["H", "4a", 0.3994, 0.134, 0.4133], ["H", "4a", 0.4162, 0.3253, 0.6444], ["H", "4a", 0.436, 0.0447, 0.7233], ["O", "4a", 0.4209, 0.4346, 0.6757], ["O", "4a", 0.4843, 0.1789, 0.9709], ["N", "4a", 0.0216, 0.3556, 0.3737], ["N", "4a", 0.0413, 0.3352, 0.7778], ["N", "4a", 0.2061, 0.4578, 0.0958], ["N", "4a", 0.2205, 0.425, 0.0028], ["N", "4a", 0.2885, 0.1395, 0.0269], ["N", "4a", 0.3145, 0.0362, 0.787], ["N", "4a", 0.3259, 0.2729, 0.6608], ["N", "4a", 0.3214, 0.1662, 0.3506], ["N", "4a", 0.365, 0.2089, 0.5955], ["N", "4a", 0.3812, 0.48, 0.5955], ["N", "4a", 0.3987, 0.4637, 0.9422], ["N", "4a", 0.4547, 0.2939, 0.2356]], "relaxed_in": "r²SCAN+rVV10", "starting_structure": "a measured one from the Crystallography Open Database"}, "ground_state": {"method": "r²SCAN+rVV10", "program": "our DFT code", "energy_above_hull_meV_per_atom": 366, "magnetic_order": "none"}, "notes_on_the_results": {"notes": ["The remaining notes are on the crystal's structure and ground state.", "Its volume ends 6% smaller than in the measured structure from which it began. The calculation leaves out thermal and zero-point expansion."]}, "run_times": {"this_property": ["Our DFT code, r²SCAN+rVV10 single point with Bader charges (56 atoms, 96 k-points): 50 s on 16 vCPUs (Intel Xeon)."]}}